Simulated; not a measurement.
{"formula": "Sc4Ir2PtZn", "space_group": "R-3m", "property": "electric field gradients and quadrupole couplings", "method": {"name": "r²SCAN", "program": "dft", "known_error": "These runs use's own PAW data, which differ from the ground state's."}, "notes": ["The gradients are for atoms at rest. Vzz is the tensor's principal value of largest size. A coupling is the size of eQVzz/h, for the isotope's tabulated quadrupole moment Q (Stone, IAEA, INDC(NDS)-0833, 2021). A site's number counts its element's sites in the structure's order.", "Spin–orbit coupling is left out, which can move the gradients at and beside Ir and Pt. In our tests it moved some heavy elements' by next to nothing, and Bi's in Bi₂Se₃ by over half.", "We haven't compared a gradient at Pt with measurement, so the known error doesn't cover it."], "caution": "Some of these results are doubtful; see the notes after them.", "values": {"sites": {"Sc1": {"Vzz_1e21_V_per_m2": -1.41, "asymmetry": 0.0, "isotope": "45Sc", "quadrupole_coupling_size_MHz": 7.5, "highest_NQR_line_MHz": 1.61}, "Sc2": {"Vzz_1e21_V_per_m2": 1.37, "asymmetry": 0.0, "isotope": "45Sc", "quadrupole_coupling_size_MHz": 7.26, "highest_NQR_line_MHz": 1.56}, "Ir": {"Vzz_1e21_V_per_m2": -0.25, "asymmetry": 0.0, "Vzz_axis": "along c (towards a neighbouring Sc)", "isotope": "191Ir", "quadrupole_coupling_size_MHz": 4.85, "highest_NQR_line_MHz": 2.43}, "Pt": {"Vzz_1e21_V_per_m2": -0.18, "asymmetry": 0.0}, "Zn": {"Vzz_1e21_V_per_m2": -0.15, "asymmetry": 0.0, "isotope": "67Zn", "quadrupole_coupling_size_MHz": 0.448, "highest_NQR_line_MHz": 0.134}}}, "structure": {"cell": {"a": 4.595, "c": 22.569}, "sites": [["Sc", "6c", 0, 0, 0.1245], ["Sc", "6c", 0, 0, 0.3744], ["Ir", "6c", 0, 0, 0.2488], ["Pt", "3a", 0, 0, 0], ["Zn", "3b", 0, 0, 0.5]], "relaxed_in": "r²SCAN", "starting_structure": "a calculated one from the Alexandria database"}, "ground_state": {"method": "r²SCAN", "program": "dft", "energy_above_hull_meV_per_atom": 12, "magnetic_order": "none"}, "notes_on_the_results": {"notes": ["At Ir, a coarser mesh of k-points changes the gradient by 10%.", "By Löwdin's projections in the DFT code, Ir's d orbitals hold 8.17 electrons, and dxy + dx²−y² − (dxz + dyz)/2 − dz² is 0.00, with z along the axis of Vzz. These counts move charge from anions to cations, so they compare only between sites with like neighbours, and to about 0.03 electron. A positive imbalance makes Vzz more positive, but uneven p orbitals, which aren't counted, often outweigh it.", "The gradient at Pt is what is left of large parts that cancel.", "The gradient at Ir is less sure than the known error says.", "At Sc1, Sc2, Pt and Zn, a coarser mesh of k-points may change the gradient by up to a quarter, or by 0.04 × 10²¹ V/m² where it is small."]}, "run_times": {"this_property": ["r²SCAN single point with electric field gradients (8 atoms, 2,916 k-points): 59 s on 4 vCPUs (Intel Xeon).", "r²SCAN single point with electric field gradients on a coarser k-mesh as a check (8 atoms, 1,372 k-points): 22 s on 4 vCPUs (Intel Xeon).", "r²SCAN single point (8 atoms, 864 k-points): 27 s on 4 vCPUs (AMD EPYC).", "Together these used 7.2 vCPU-minutes."]}}